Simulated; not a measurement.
{"formula": "CaPdGa2Ge", "space_group": "Imm2", "property": "plasma frequency and Fermi velocity", "method": {"name": "r²SCAN", "program": "The DFT code and BoltzTraP2 26.3.1", "known_error": "In our tests on 28 metals, its plasma frequencies missed the measured ones by 13% in the median and were mostly too high, most of all in the magnets Fe and FeSn, at 1.7 and 2.6 times the measured."}, "notes": ["BoltzTraP2 interpolated the bands from 331 irreducible k-points. The sums over the Fermi surface are at 300 K, without spin–orbit coupling. The plasma frequency is Drude's, unscreened. All electrons are taken to have one mean free path λ, which isn't calculated. Correlations that make electrons heavier are left out."], "values": {"plasma_frequency_eV": 4.89, "rms_fermi_velocity_1e5_m_per_s": 7.71, "resistivity_times_mean_free_path_1e-16_ohm_m2": 16.7, "lowest_plasma_frequency_eV": 4.68, "highest_plasma_frequency_eV": 5.12, "resistivity_times_mean_free_path_along_best_axis_1e-16_ohm_m2": 16.1, "resistivity_times_mean_free_path_along_worst_axis_1e-16_ohm_m2": 17.6}, "structure": {"cell": {"a": 4.1, "b": 4.235, "c": 10.832}, "sites": [["Ca", "2a", 0, 0, 0], ["Pd", "2b", 0, 0.5, 0.256], ["Ga", "2a", 0, 0, 0.6173], ["Ga", "2b", 0, 0.5, 0.7488], ["Ge", "2a", 0, 0, 0.389]], "relaxed_in": "r²SCAN", "starting_structure": "a calculated one from the Alexandria database"}, "ground_state": {"method": "r²SCAN", "program": "dft", "energy_above_hull_meV_per_atom": 33, "magnetic_order": "none"}, "notes_on_the_results": {"notes": ["The plasma frequency is 5.12 eV along a, 4.86 along b and 4.68 along c, with a root mean square of 4.89. On their own k-mesh, these sums have 0.29 states per eV and atom at the Fermi level.", "The resistivity times λ is 16.1 × 10⁻¹⁶ Ω m² along a, 16.5 along c and 17.6 along b, with a harmonic mean of 16.7.", "The remaining notes are on the crystal's structure and ground state.", "The crystal lies 33 meV per atom above another structure of this formula, one from OQMD in space group I4mm."]}, "run_times": {"this_property": ["r²SCAN single point with band energies, 3 runs (5 atoms, 480 k-points): from 30 s (bands at 152 k-points) to 64 s (bands at 331 k-points) on 4 vCPUs (Intel Xeon), summing to 2.2 min.", "BoltzTraP2, band interpolation and Boltzmann transport, 2 runs (5 atoms, 3 bands): 5 s (152 irreducible k-points) and 6 s (331 irreducible k-points) on 4 vCPUs (AMD EPYC).", "Together these used 9.7 vCPU-minutes."]}}